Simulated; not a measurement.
{"formula": "PbZnCoF6", "space_group": "P-31c", "property": "electric field gradients and quadrupole couplings", "method": {"name": "r²SCAN+U (U = 2.3 eV on Co)", "program": "dft", "known_error": "In our tests on 74 crystals, none a known magnet or with a U, 83 quadrupole couplings lay typically 10% from the measured ones, but small ones can be far off, and in four salts with nearly degenerate d orbitals Fe's Mössbauer splittings were mostly 1.6 to 3 times too large."}, "notes": ["The gradients are for atoms at rest. Vzz is the tensor's principal value of largest size. A coupling is the size of eQVzz/h, for the isotope's tabulated quadrupole moment Q (Stone, IAEA, INDC(NDS)-0833, 2021).", "Spin–orbit coupling is left out, which can move the gradients at and beside Pb. In our tests it moved some heavy elements' by next to nothing, and Bi's in Bi₂Se₃ by over half.", "We haven't compared a gradient at Pb with measurement, so the known error doesn't cover it.", "The gradients are those of the magnetic state, whose order, uneven filling of the orbitals or slight distortion can give a site a gradient or an asymmetry that the structure's symmetry forbids. Where it makes a site's atoms differ, the largest is given. An NQR line leaves out the hyperfine field of that order, which would split it.", "The remaining notes are on the crystal's structure and ground state.", "In our tests on five chlorides and bromides, the gap in r²SCAN with a U was up to 1.5 eV too narrow. We have tested no fluoride, whose gap may be several eV too narrow.", "With spin–orbit coupling a gap in r²SCAN+U is usually too narrow, so it needn't be nearer the real one than the gap without.", "r²SCAN+U can choose the wrong magnetic order, or give one to a crystal that really has none."], "caution": "The crystal's structure or ground state is in some doubt; see the notes after the results.", "structure": {"cell": {"a": 5.378, "c": 10.43}, "sites": [["Pb", "2b", 0, 0, 0], ["Zn", "2c", "1/3", "2/3", 0.25], ["Co", "2d", "2/3", "1/3", 0.25], ["F", "12i", -0.0018, 0.3633, 0.6445]], "relaxed_in": "r²SCAN+U (U = 2.3 eV on Co)", "starting_structure": "a calculated one from the Alexandria database"}, "values": {"sites": {"Pb": {"Vzz_1e21_V_per_m2": -5.54, "asymmetry": 0.0}, "Zn": {"Vzz_1e21_V_per_m2": 1.14, "asymmetry": 0.0, "isotope": "67Zn", "quadrupole_coupling_size_MHz": 3.35, "highest_NQR_line_MHz": 1.01}, "Co": {"Vzz_1e21_V_per_m2": 9.64, "asymmetry": 0.0, "Vzz_axis": "along c", "isotope": "59Co", "quadrupole_coupling_size_MHz": 97.9, "highest_NQR_line_MHz": 21.0}, "F": {"Vzz_1e21_V_per_m2": -6.19, "asymmetry": 0.07}}}, "ground_state": {"method": "r²SCAN+U", "program": "dft", "energy_above_hull_meV_per_atom": 19, "magnetic_order": "ferromagnetic", "kind_of_order_is_decided_in_this_method": false}, "notes_on_the_results": {"notes": ["By Löwdin's projections, Co's d orbitals hold 7.19 electrons, and dxy + dx²−y² − (dxz + dyz)/2 − dz² is +0.32, with z along the axis of Vzz. These counts move charge from anions to cations, so they compare only between sites with like neighbours, and to about 0.03 electron. A positive imbalance makes Vzz more positive, but uneven p orbitals, which aren't counted, often outweigh it.", "The remaining notes are on the crystal's structure and ground state.", "The magnetic order is undecided, since the lowest states are too close to rank with confidence.", "The gap depends on the order: in r²SCAN+U and on the same k-points, another state, with opposed spins and no net moment, has a gap that is 0.10 eV wider.", "The electrons with a U may settle in several states, and this is the lowest that a search found in this cell."]}, "run_times": {"this_property": ["r²SCAN+U single point with electric field gradients (18 atoms, 196 k-points, spin-polarised): 14 s on 16 vCPUs (AMD EPYC).", "r²SCAN+U single point (18 atoms, 196 k-points, spin-polarised): 19 s on 16 vCPUs (AMD EPYC).", "Together these used 8.8 vCPU-minutes."]}}